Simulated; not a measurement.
{"material": "amorphous Y₀.₉Sc₀.₁O₁.₅ on 4H-SiC", "family": "amorphous insulators on GaN and silicon carbide", "design": {"channel": "4H-SiC", "host": "Y", "guest": "Sc", "share": 0.1, "nitrogen": 0}, "what": "one periodic stack of amorphous Y₀.₉Sc₀.₁O₁.₅ and 4H-SiC(0001), with two interfaces", "formula": "Sc4Y34C120H24O69Si120", "method": "Quenched from the melt with the learned potential PET-MAD, and partly relaxed in r²SCAN with the channel's inner planes held. The barriers use this stack's line-up, HSE06 edges for the channel, and dielectric-dependent PBE0 edges for the vibrating glass. The channel is two mirrored halves, whose backs are capped with hydrogen and face each other across a gap.", "check_against_measurements": {"summary": "Barriers for holes were compared with 18 photoemission values from three groups, mostly of simple oxides on GaN. A change of insulator within one group's values was 0.63 eV off, against 1.03 eV for predicting no change, but among the metal oxides alone it was hardly better than predicting no change. Barriers for electrons failed the same check (1.6 eV off, no better than no change), and oxynitrides, the interface's own dipole and the other properties are unchecked.", "properties": {"barrier for holes": {"bar": "missed, with an error in a change of 0.63 eV, where 0.5 was allowed and predicting no change gives 1.03", "least_change_taken_as_resolved": "0.65 eV"}}, "failed": {"barrier for electrons": "an error in a change of 1.63 eV, against a bar of 0.50 and 1.60 for predicting no change"}}, "known_limit": "Against 12 measured cases on GaN and SiC, ten of this method's conduction edges were within about 0.8 eV, as often high as low. MgO's was about 3 eV too low, and that of an oxide of Al and Ti 1.5 eV too high. So a change in the barrier for electrons between insulators was no better than predicting none.", "caveats": ["By our own rule, a cell is partly crystallised if its cations' strongest Bragg peak is over half a perfect crystal's. Glassy ones have 0.15 to 0.4 of it, and some lie between.", "The hybrid's gaps of these glasses can miss those of real films by about 2 eV either way. Silica's is 9.9 eV against a measured 8.9 (Afanas'ev and Stesmans, 2000), and MgO's barriers on GaN are 2.3 eV for holes and 0.1 for electrons, against a measured 1.2 and 2.8 (Supardan and colleagues, 2019)."], "quench_ps": 13.8, "partly_crystallised": false, "strongest_bragg_peak_of_the_cations": 0.321, "barriers_ev": {"electrons": 0.797, "holes": 1.718}, "r2scan_gap_at_one_k_point_ev": 1.93, "largest_force_left_ev_angstrom": 0.367, "structure_from_learned_potential": {"lattice_angstrom": [[9.228, 5.328, 0.0], [-9.228, 5.328, 0.0], [0.0, 0.0, 45.281]], "sites_fractional": [["Si", 0.0014, 0.5093, 0.6045], ["Si", 0.1682, 0.8419, 0.6058], ["Si", 0.9992, 0.0012, 0.5969], ["Si", 0.1606, 0.3371, 0.6052], ["Si", 0.3309, 0.6661, 0.6059], ["Si", 0.3358, 0.1754, 0.606], ["Si", 0.4998, 0.5019, 0.6061], ["Si", 0.6632, 0.8335, 0.607], ["Si", 0.4961, 0.0018, 0.6079], ["Si", 0.6675, 0.3352, 0.6062], ["Si", 0.8286, 0.6656, 0.6059], ["Si", 0.8341, 0.1706, 0.6052], ["C", 0.1686, 0.6746, 0.5913], ["C", 0.3338, 0.0068, 0.592], ["C", 0.1655, 0.1705, 0.5916], ["C", 0.3312, 0.499, 0.5916], ["C", 0.4995, 0.836, 0.5926], ["C", 0.5015, 0.3371, 0.5915], ["C", 0.6652, 0.6698, 0.592], ["C", 0.8308, 0.0005, 0.5918], ["C", 0.6651, 0.166, 0.5924], ["C", 0.8321, 0.5031, 0.5912], ["C", 0.9974, 0.8329, 0.5912], ["C", 0.9974, 0.338, 0.5908], ["Si", 0.1675, 0.6684, 0.5498], ["Si", 0.3343, 0.0012, 0.5501], ["Si", 0.1675, 0.1681, 0.5489], ["Si", 0.3331, 0.5, 0.5499], ["Si", 0.4997, 0.8337, 0.5505], ["Si", 0.5007, 0.334, 0.5499], ["Si", 0.6657, 0.6667, 0.55], ["Si", 0.8317, 0.9996, 0.549], ["Si", 0.6659, 0.1665, 0.5503], ["Si", 0.8325, 0.5001, 0.5497], ["Si", 0.9995, 0.8321, 0.5488], ["Si", 0.9995, 0.3348, 0.5495], ["C", 0.1667, 0.5, 0.5358], ["C", 0.3333, 0.8333, 0.5358], ["C", 0.1667, 1.0, 0.5358], ["C", 0.3333, 0.3333, 0.5358], ["C", 0.5, 0.6667, 0.5358], ["C", 0.5, 0.1667, 0.5358], ["C", 0.6667, 0.5, 0.5358], ["C", 0.8333, 0.8333, 0.5358], ["C", 0.6667, 1.0, 0.5358], ["C", 0.8333, 0.3333, 0.5358], ["C", 0.0, 0.6667, 0.5358], ["C", 0.0, 0.1667, 0.5358], ["Si", 0.1667, 0.5, 0.494], ["Si", 0.3333, 0.8333, 0.494], ["Si", 0.1667, 1.0, 0.494], ["Si", 0.3333, 0.3333, 0.494], ["Si", 0.5, 0.6667, 0.494], ["Si", 0.5, 0.1667, 0.494], ["Si", 0.6667, 0.5, 0.494], ["Si", 0.8333, 0.8333, 0.494], ["Si", 0.6667, 1.0, 0.494], ["Si", 0.8333, 0.3333, 0.494], ["Si", 0.0, 0.6667, 0.494], ["Si", 0.0, 0.1667, 0.494], ["C", 0.1667, 0.6667, 0.4801], ["C", 0.3333, 0.0, 0.4801], ["C", 0.1667, 0.1667, 0.4801], ["C", 0.3333, 0.5, 0.4801], ["C", 0.5, 0.8333, 0.4801], ["C", 0.5, 0.3333, 0.4801], ["C", 0.6667, 0.6667, 0.4801], ["C", 0.8333, 0.0, 0.4801], ["C", 0.6667, 0.1667, 0.4801], ["C", 0.8333, 0.5, 0.4801], ["C", 0.0, 0.8333, 0.4801], ["C", 0.0, 0.3333, 0.4801], ["Si", 0.1667, 0.6667, 0.4384], ["Si", 0.3333, 0.0, 0.4384], ["Si", 0.1667, 0.1667, 0.4384], ["Si", 0.3333, 0.5, 0.4384], ["Si", 0.5, 0.8333, 0.4384], ["Si", 0.5, 0.3333, 0.4384], ["Si", 0.6667, 0.6667, 0.4384], ["Si", 0.8333, 0.0, 0.4384], ["Si", 0.6667, 0.1667, 0.4384], ["Si", 0.8333, 0.5, 0.4384], ["Si", 0.0, 0.8333, 0.4384], ["Si", 0.0, 0.3333, 0.4384], ["C", 1.0, 0.5, 0.4246], ["C", 0.1667, 0.8333, 0.4246], ["C", 0.0, 0.0, 0.4246], ["C", 0.1667, 0.3333, 0.4246], ["C", 0.3333, 0.6667, 0.4246], ["C", 0.3333, 0.1667, 0.4246], ["C", 0.5, 0.5, 0.4246], ["C", 0.6667, 0.8333, 0.4246], ["C", 0.5, 1.0, 0.4246], ["C", 0.6667, 0.3333, 0.4246], ["C", 0.8333, 0.6667, 0.4246], ["C", 0.8333, 0.1667, 0.4246], ["Si", 1.0, 0.5, 0.3828], ["Si", 0.1667, 0.8333, 0.3828], ["Si", 0.0, 0.0, 0.3828], ["Si", 0.1667, 0.3333, 0.3828], ["Si", 0.3333, 0.6667, 0.3828], ["Si", 0.3333, 0.1667, 0.3828], ["Si", 0.5, 0.5, 0.3828], ["Si", 0.6667, 0.8333, 0.3828], ["Si", 0.5, 1.0, 0.3828], ["Si", 0.6667, 0.3333, 0.3828], ["Si", 0.8333, 0.6667, 0.3828], ["Si", 0.8333, 0.1667, 0.3828], ["C", 0.1667, 0.6667, 0.3689], ["C", 0.3333, 0.0, 0.3689], ["C", 0.1667, 0.1667, 0.3689], ["C", 0.3333, 0.5, 0.3689], ["C", 0.5, 0.8333, 0.3689], ["C", 0.5, 0.3333, 0.3689], ["C", 0.6667, 0.6667, 0.3689], ["C", 0.8333, 0.0, 0.3689], ["C", 0.6667, 0.1667, 0.3689], ["C", 0.8333, 0.5, 0.3689], ["C", 0.0, 0.8333, 0.3689], ["C", 0.0, 0.3333, 0.3689], ["H", 0.1667, 0.6667, 0.3452], ["H", 0.3333, 0.0, 0.3452], ["H", 0.1667, 0.1667, 0.3452], ["H", 0.3333, 0.5, 0.3452], ["H", 0.5, 0.8333, 0.3452], ["H", 0.5, 0.3333, 0.3452], ["H", 0.6667, 0.6667, 0.3452], ["H", 0.8333, 0.0, 0.3452], ["H", 0.6667, 0.1667, 0.3452], ["H", 0.8333, 0.5, 0.3452], ["H", 0.0, 0.8333, 0.3452], ["H", 0.0, 0.3333, 0.3452], ["Si", 0.0014, 0.5021, 0.0009], ["Si", 0.1672, 0.8349, 0.0076], ["Si", 0.9981, 0.0025, 0.9975], ["Si", 0.1678, 0.3361, 0.9986], ["Si", 0.3404, 0.6709, 0.0001], ["Si", 0.3349, 0.1718, 0.9975], ["Si", 0.5043, 0.505, 0.0002], ["Si", 0.671, 0.8358, 0.9995], ["Si", 0.4999, 0.9989, 0.9989], ["Si", 0.6612, 0.3273, 0.9993], ["Si", 0.8315, 0.661, 0.0], ["Si", 0.8316, 0.1672, 0.9997], ["C", 0.1703, 0.6689, 0.0142], ["C", 0.3345, 0.0038, 0.0129], ["C", 0.1668, 0.1678, 0.0119], ["C", 0.3337, 0.5013, 0.0135], ["C", 0.5036, 0.836, 0.0138], ["C", 0.4991, 0.3339, 0.0136], ["C", 0.6705, 0.6697, 0.0142], ["C", 0.8352, 0.002, 0.0137], ["C", 0.6638, 0.1641, 0.0138], ["C", 0.8313, 0.4956, 0.0138], ["C", 0.9989, 0.8341, 0.0128], ["C", 0.0016, 0.3351, 0.0134], ["Si", 0.1674, 0.6665, 0.0566], ["Si", 0.3344, 0.0018, 0.056], ["Si", 0.1667, 0.1675, 0.0546], ["Si", 0.3333, 0.4999, 0.0554], ["Si", 0.5015, 0.8341, 0.0555], ["Si", 0.4996, 0.3335, 0.0553], ["Si", 0.6671, 0.6671, 0.0556], ["Si", 0.8337, 0.0006, 0.0553], ["Si", 0.6663, 0.166, 0.0554], ["Si", 0.8319, 0.4983, 0.0555], ["Si", 0.999, 0.8338, 0.056], ["Si", 0.0002, 0.3331, 0.0554], ["C", 0.1667, 0.5, 0.0694], ["C", 0.3333, 0.8333, 0.0694], ["C", 0.1667, 1.0, 0.0694], ["C", 0.3333, 0.3333, 0.0694], ["C", 0.5, 0.6667, 0.0694], ["C", 0.5, 0.1667, 0.0694], ["C", 0.6667, 0.5, 0.0694], ["C", 0.8333, 0.8333, 0.0694], ["C", 0.6667, 1.0, 0.0694], ["C", 0.8333, 0.3333, 0.0694], ["C", 0.0, 0.6667, 0.0694], ["C", 0.0, 0.1667, 0.0694], ["Si", 0.1667, 0.5, 0.1112], ["Si", 0.3333, 0.8333, 0.1112], ["Si", 0.1667, 1.0, 0.1112], ["Si", 0.3333, 0.3333, 0.1112], ["Si", 0.5, 0.6667, 0.1112], ["Si", 0.5, 0.1667, 0.1112], ["Si", 0.6667, 0.5, 0.1112], ["Si", 0.8333, 0.8333, 0.1112], ["Si", 0.6667, 1.0, 0.1112], ["Si", 0.8333, 0.3333, 0.1112], ["Si", 0.0, 0.6667, 0.1112], ["Si", 0.0, 0.1667, 0.1112], ["C", 0.1667, 0.6667, 0.1251], ["C", 0.3333, 0.0, 0.1251], ["C", 0.1667, 0.1667, 0.1251], ["C", 0.3333, 0.5, 0.1251], ["C", 0.5, 0.8333, 0.1251], ["C", 0.5, 0.3333, 0.1251], ["C", 0.6667, 0.6667, 0.1251], ["C", 0.8333, 0.0, 0.1251], ["C", 0.6667, 0.1667, 0.1251], ["C", 0.8333, 0.5, 0.1251], ["C", 0.0, 0.8333, 0.1251], ["C", 0.0, 0.3333, 0.1251], ["Si", 0.1667, 0.6667, 0.1668], ["Si", 0.3333, 0.0, 0.1668], ["Si", 0.1667, 0.1667, 0.1668], ["Si", 0.3333, 0.5, 0.1668], ["Si", 0.5, 0.8333, 0.1668], ["Si", 0.5, 0.3333, 0.1668], ["Si", 0.6667, 0.6667, 0.1668], ["Si", 0.8333, 0.0, 0.1668], ["Si", 0.6667, 0.1667, 0.1668], ["Si", 0.8333, 0.5, 0.1668], ["Si", 0.0, 0.8333, 0.1668], ["Si", 0.0, 0.3333, 0.1668], ["C", 1.0, 0.5, 0.1806], ["C", 0.1667, 0.8333, 0.1806], ["C", 0.0, 0.0, 0.1806], ["C", 0.1667, 0.3333, 0.1806], ["C", 0.3333, 0.6667, 0.1806], ["C", 0.3333, 0.1667, 0.1806], ["C", 0.5, 0.5, 0.1806], ["C", 0.6667, 0.8333, 0.1806], ["C", 0.5, 1.0, 0.1806], ["C", 0.6667, 0.3333, 0.1806], ["C", 0.8333, 0.6667, 0.1806], ["C", 0.8333, 0.1667, 0.1806], ["Si", 1.0, 0.5, 0.2224], ["Si", 0.1667, 0.8333, 0.2224], ["Si", 0.0, 0.0, 0.2224], ["Si", 0.1667, 0.3333, 0.2224], ["Si", 0.3333, 0.6667, 0.2224], ["Si", 0.3333, 0.1667, 0.2224], ["Si", 0.5, 0.5, 0.2224], ["Si", 0.6667, 0.8333, 0.2224], ["Si", 0.5, 1.0, 0.2224], ["Si", 0.6667, 0.3333, 0.2224], ["Si", 0.8333, 0.6667, 0.2224], ["Si", 0.8333, 0.1667, 0.2224], ["C", 0.1667, 0.6667, 0.2364], ["C", 0.3333, 0.0, 0.2364], ["C", 0.1667, 0.1667, 0.2364], ["C", 0.3333, 0.5, 0.2364], ["C", 0.5, 0.8333, 0.2364], ["C", 0.5, 0.3333, 0.2364], ["C", 0.6667, 0.6667, 0.2364], ["C", 0.8333, 0.0, 0.2364], ["C", 0.6667, 0.1667, 0.2364], ["C", 0.8333, 0.5, 0.2364], ["C", 0.0, 0.8333, 0.2364], ["C", 0.0, 0.3333, 0.2364], ["H", 0.1667, 0.6667, 0.26], ["H", 0.3333, 0.0, 0.26], ["H", 0.1667, 0.1667, 0.26], ["H", 0.3333, 0.5, 0.26], ["H", 0.5, 0.8333, 0.26], ["H", 0.5, 0.3333, 0.26], ["H", 0.6667, 0.6667, 0.26], ["H", 0.8333, 0.0, 0.26], ["H", 0.6667, 0.1667, 0.26], ["H", 0.8333, 0.5, 0.26], ["H", 0.0, 0.8333, 0.26], ["H", 0.0, 0.3333, 0.26], ["O", 0.4151, 0.0358, 0.8362], ["Y", 0.2752, 0.8466, 0.8701], ["O", 0.2458, 0.6213, 0.7471], ["Sc", 0.4832, 0.135, 0.9301], ["O", 0.9035, 0.8508, 0.6919], ["O", 0.5107, 0.517, 0.9648], ["O", 0.6313, 0.4731, 0.705], ["Y", 0.7666, 0.5373, 0.7461], ["O", 0.9209, 0.4874, 0.8063], ["O", 0.2384, 0.793, 0.7957], ["Y", 0.6722, 0.3014, 0.6873], ["O", 0.9071, 0.9854, 0.9016], ["O", 0.2143, 0.0187, 0.7529], ["O", 0.3459, 0.6799, 0.9642], ["O", 0.0765, 0.6242, 0.8594], ["O", 0.2403, 0.8124, 0.6945], ["O", 0.1137, 0.8813, 0.8463], ["Y", 0.3899, 0.2056, 0.8623], ["O", 0.5059, 0.5069, 0.642], ["Y", 0.2967, 0.0427, 0.676], ["Sc", 0.978, 0.3557, 0.6663], ["Y", 0.6618, 0.3119, 0.8023], ["O", 0.8298, 0.6689, 0.6418], ["O", 0.2464, 0.5142, 0.8337], ["O", 0.329, 0.1939, 0.6415], ["Y", 0.4861, 0.6713, 0.7432], ["O", 0.8362, 0.6173, 0.9069], ["Y", 0.1353, 0.535, 0.792], ["Y", 0.264, 0.8417, 0.7441], ["O", 0.5923, 0.6906, 0.9046], ["Y", 0.4362, 0.8097, 0.6751], ["Y", 0.9685, 0.167, 0.932], ["O", 0.8497, 0.1663, 0.6409], ["O", 0.9771, 0.377, 0.7536], ["O", 0.6445, 0.3038, 0.8523], ["Y", 0.9664, 0.9628, 0.8564], ["Sc", 0.0571, 0.5221, 0.7237], ["O", 0.4526, 0.6157, 0.6945], ["O", 0.9665, 0.3762, 0.9121], ["O", 0.6742, 0.8369, 0.9633], ["O", 0.4956, 0.6793, 0.7943], ["O", 0.6698, 0.8406, 0.6437], ["Y", 0.221, 0.0088, 0.8049], ["O", 0.33, 0.041, 0.8981], ["O", 0.1813, 0.1517, 0.8382], ["O", 0.6494, 0.3117, 0.9633], ["Y", 0.0045, 0.7026, 0.6744], ["O", 0.0089, 0.523, 0.6402], ["O", 0.415, 0.2318, 0.7933], ["Y", 0.6525, 0.0966, 0.8615], ["Y", 0.1271, 0.2865, 0.7409], ["O", 0.1272, 0.4036, 0.6985], ["Y", 0.9621, 0.8925, 0.7431], ["O", 0.4835, 0.9917, 0.9629], ["O", 0.2534, 0.2068, 0.7035], ["O", 0.7266, 0.7271, 0.7491], ["Y", 0.8053, 0.7824, 0.93], ["Y", 0.0588, 0.4162, 0.8652], ["Y", 0.6644, 0.6564, 0.6764], ["O", 0.6044, 0.0602, 0.9079], ["Y", 0.4183, 0.24, 0.7422], ["O", 0.1564, 0.86, 0.6412], ["Y", 0.5209, 0.8441, 0.9312], ["O", 0.0046, 0.6915, 0.7335], ["O", 0.3728, 0.4209, 0.752], ["O", 0.986, 0.9981, 0.9616], ["O", 0.3451, 0.1787, 0.9612], ["Y", 0.7303, 0.7353, 0.8011], ["Y", 0.908, 0.1558, 0.8021], ["O", 0.474, 0.1145, 0.7065], ["O", 0.3206, 0.7158, 0.9037], ["O", 0.4738, 0.4553, 0.8505], ["O", 0.4893, 0.8981, 0.7546], ["Y", 0.4785, 0.8805, 0.8047], ["O", 0.8365, 0.6514, 0.9646], ["O", 0.1377, 0.3193, 0.7892], ["O", 0.2482, 0.4197, 0.9003], ["O", 0.9154, 0.0765, 0.7508], ["O", 0.8163, 0.6984, 0.8439], ["O", 0.831, 0.1711, 0.9641], ["O", 0.9731, 0.8298, 0.7908], ["Y", 0.1809, 0.5357, 0.9327], ["O", 0.6345, 0.8999, 0.7048], ["O", 0.8123, 0.1972, 0.6968], ["O", 0.665, 0.5095, 0.7898], ["Y", 0.6943, 0.0958, 0.7406], ["O", 0.8868, 0.2139, 0.8487], ["Y", 0.3682, 0.4151, 0.8046], ["Y", 0.8182, 0.0087, 0.6782], ["Y", 0.3147, 0.3966, 0.674], ["O", 0.6836, 0.1095, 0.7946], ["O", 0.0169, 0.5225, 0.9652], ["Y", 0.382, 0.3728, 0.933], ["O", 0.1424, 0.3317, 0.6411], ["O", 0.1699, 0.3402, 0.9613], ["O", 0.4779, 0.9943, 0.644], ["O", 0.328, 0.6557, 0.6412], ["O", 0.4935, 0.8477, 0.8533], ["O", 0.6718, 0.3321, 0.6415], ["O", 0.6567, 0.2925, 0.7494], ["Sc", 0.985, 0.6849, 0.827], ["Y", 0.4215, 0.6209, 0.8698], ["O", 0.5262, 0.3273, 0.9067], ["Y", 0.8307, 0.4598, 0.9363], ["Y", 0.681, 0.514, 0.8725], ["O", 0.9064, 0.4792, 0.6918], ["O", 0.813, 0.9489, 0.8226]]}, "structure_after_r2scan": {"lattice_angstrom": [[9.228, 5.328, 0.0], [-9.228, 5.328, 0.0], [0.0, 0.0, 45.281]], "sites_fractional": [["Si", 0.0013, 0.5061, 0.6047], ["Si", 0.1685, 0.8396, 0.6057], ["Si", 0.9999, 0.9999, 0.5971], ["Si", 0.1623, 0.3354, 0.6051], ["Si", 0.3311, 0.6644, 0.6061], ["Si", 0.3356, 0.1728, 0.6059], ["Si", 0.5009, 0.5003, 0.6059], ["Si", 0.664, 0.8311, 0.6071], ["Si", 0.4967, 0.9997, 0.6078], ["Si", 0.6671, 0.3331, 0.6063], ["Si", 0.8299, 0.6636, 0.606], ["Si", 0.8348, 0.1687, 0.6053], ["C", 0.1683, 0.6721, 0.5915], ["C", 0.3342, 0.0046, 0.5921], ["C", 0.1662, 0.1689, 0.5914], ["C", 0.3323, 0.4983, 0.5916], ["C", 0.4998, 0.8341, 0.5928], ["C", 0.5014, 0.3351, 0.5915], ["C", 0.6664, 0.668, 0.592], ["C", 0.8312, 0.9987, 0.5918], ["C", 0.6655, 0.1645, 0.5925], ["C", 0.8323, 0.5006, 0.5913], ["C", 0.9979, 0.8317, 0.5912], ["C", 0.9985, 0.3361, 0.5909], ["Si", 0.1675, 0.668, 0.55], ["Si", 0.3345, 0.0009, 0.5502], ["Si", 0.1675, 0.1677, 0.5489], ["Si", 0.3331, 0.4998, 0.55], ["Si", 0.4998, 0.8333, 0.5506], ["Si", 0.5006, 0.3335, 0.55], ["Si", 0.6659, 0.6663, 0.5502], ["Si", 0.8318, 0.9993, 0.549], ["Si", 0.666, 0.1662, 0.5505], ["Si", 0.8325, 0.4996, 0.5499], ["Si", 0.9995, 0.832, 0.5489], ["Si", 0.9995, 0.3345, 0.5496], ["C", 0.1667, 0.5, 0.5358], ["C", 0.3333, 0.8333, 0.5358], ["C", 0.1667, 1.0, 0.5358], ["C", 0.3333, 0.3333, 0.5358], ["C", 0.5, 0.6667, 0.5358], ["C", 0.5, 0.1667, 0.5358], ["C", 0.6667, 0.5, 0.5358], ["C", 0.8333, 0.8333, 0.5358], ["C", 0.6667, 1.0, 0.5358], ["C", 0.8333, 0.3333, 0.5358], ["C", 0.0, 0.6667, 0.5358], ["C", 0.0, 0.1667, 0.5358], ["Si", 0.1667, 0.5, 0.494], ["Si", 0.3333, 0.8333, 0.494], ["Si", 0.1667, 1.0, 0.494], ["Si", 0.3333, 0.3333, 0.494], ["Si", 0.5, 0.6667, 0.494], ["Si", 0.5, 0.1667, 0.494], ["Si", 0.6667, 0.5, 0.494], ["Si", 0.8333, 0.8333, 0.494], ["Si", 0.6667, 1.0, 0.494], ["Si", 0.8333, 0.3333, 0.494], ["Si", 0.0, 0.6667, 0.494], ["Si", 0.0, 0.1667, 0.494], ["C", 0.1667, 0.6667, 0.4801], ["C", 0.3333, 0.0, 0.4801], ["C", 0.1667, 0.1667, 0.4801], ["C", 0.3333, 0.5, 0.4801], ["C", 0.5, 0.8333, 0.4801], ["C", 0.5, 0.3333, 0.4801], ["C", 0.6667, 0.6667, 0.4801], ["C", 0.8333, 0.0, 0.4801], ["C", 0.6667, 0.1667, 0.4801], ["C", 0.8333, 0.5, 0.4801], ["C", 0.0, 0.8333, 0.4801], ["C", 0.0, 0.3333, 0.4801], ["Si", 0.1667, 0.6667, 0.4384], ["Si", 0.3333, 0.0, 0.4384], ["Si", 0.1667, 0.1667, 0.4384], ["Si", 0.3333, 0.5, 0.4384], ["Si", 0.5, 0.8333, 0.4384], ["Si", 0.5, 0.3333, 0.4384], ["Si", 0.6667, 0.6667, 0.4384], ["Si", 0.8333, 0.0, 0.4384], ["Si", 0.6667, 0.1667, 0.4384], ["Si", 0.8333, 0.5, 0.4384], ["Si", 0.0, 0.8333, 0.4384], ["Si", 0.0, 0.3333, 0.4384], ["C", 1.0, 0.5, 0.4246], ["C", 0.1667, 0.8333, 0.4246], ["C", 0.0, 0.0, 0.4246], ["C", 0.1667, 0.3333, 0.4246], ["C", 0.3333, 0.6667, 0.4246], ["C", 0.3333, 0.1667, 0.4246], ["C", 0.5, 0.5, 0.4246], ["C", 0.6667, 0.8333, 0.4246], ["C", 0.5, 1.0, 0.4246], ["C", 0.6667, 0.3333, 0.4246], ["C", 0.8333, 0.6667, 0.4246], ["C", 0.8333, 0.1667, 0.4246], ["Si", 1.0, 0.5, 0.3828], ["Si", 0.1667, 0.8333, 0.3828], ["Si", 0.0, 0.0, 0.3828], ["Si", 0.1667, 0.3333, 0.3828], ["Si", 0.3333, 0.6667, 0.3828], ["Si", 0.3333, 0.1667, 0.3828], ["Si", 0.5, 0.5, 0.3828], ["Si", 0.6667, 0.8333, 0.3828], ["Si", 0.5, 1.0, 0.3828], ["Si", 0.6667, 0.3333, 0.3828], ["Si", 0.8333, 0.6667, 0.3828], ["Si", 0.8333, 0.1667, 0.3828], ["C", 0.1667, 0.6667, 0.3689], ["C", 0.3333, 0.0, 0.3689], ["C", 0.1667, 0.1667, 0.3689], ["C", 0.3333, 0.5, 0.3689], ["C", 0.5, 0.8333, 0.3689], ["C", 0.5, 0.3333, 0.3689], ["C", 0.6667, 0.6667, 0.3689], ["C", 0.8333, 0.0, 0.3689], ["C", 0.6667, 0.1667, 0.3689], ["C", 0.8333, 0.5, 0.3689], ["C", 0.0, 0.8333, 0.3689], ["C", 0.0, 0.3333, 0.3689], ["H", 0.1667, 0.6667, 0.3452], ["H", 0.3333, 0.0, 0.3452], ["H", 0.1667, 0.1667, 0.3452], ["H", 0.3333, 0.5, 0.3452], ["H", 0.5, 0.8333, 0.3452], ["H", 0.5, 0.3333, 0.3452], ["H", 0.6667, 0.6667, 0.3452], ["H", 0.8333, 0.0, 0.3452], ["H", 0.6667, 0.1667, 0.3452], ["H", 0.8333, 0.5, 0.3452], ["H", 0.0, 0.8333, 0.3452], ["H", 0.0, 0.3333, 0.3452], ["Si", 0.0017, 0.5, 0.0006], ["Si", 0.1667, 0.8331, 0.0073], ["Si", 0.9973, 0.0004, 0.9975], ["Si", 0.1669, 0.3325, 0.9983], ["Si", 0.3384, 0.6677, 1.0], ["Si", 0.3345, 0.168, 0.9977], ["Si", 0.5032, 0.5026, 0.0], ["Si", 0.6709, 0.8337, 0.9995], ["Si", 0.4999, 0.996, 0.9993], ["Si", 0.6613, 0.3253, 0.9995], ["Si", 0.8318, 0.6593, 0.9999], ["Si", 0.832, 0.1661, 0.9995], ["C", 0.1694, 0.6671, 0.0142], ["C", 0.3343, 0.001, 0.0131], ["C", 0.1667, 0.1651, 0.012], ["C", 0.3327, 0.4986, 0.0134], ["C", 0.5027, 0.8327, 0.0138], ["C", 0.4992, 0.3322, 0.0135], ["C", 0.6699, 0.6673, 0.0141], ["C", 0.8346, 0.0005, 0.0137], ["C", 0.6641, 0.1625, 0.0139], ["C", 0.8317, 0.4941, 0.0137], ["C", 0.9987, 0.8326, 0.0129], ["C", 0.0017, 0.3333, 0.0134], ["Si", 0.1672, 0.6662, 0.0564], ["Si", 0.3341, 0.0012, 0.056], ["Si", 0.1666, 0.167, 0.0545], ["Si", 0.3332, 0.4994, 0.0551], ["Si", 0.5014, 0.8334, 0.0553], ["Si", 0.4995, 0.3332, 0.0551], ["Si", 0.667, 0.6666, 0.0554], ["Si", 0.8337, 0.0004, 0.0551], ["Si", 0.6664, 0.1656, 0.0553], ["Si", 0.8319, 0.4978, 0.0553], ["Si", 0.999, 0.8335, 0.0558], ["Si", 0.0001, 0.3328, 0.0551], ["C", 0.1667, 0.5, 0.0694], ["C", 0.3333, 0.8333, 0.0694], ["C", 0.1667, 1.0, 0.0694], ["C", 0.3333, 0.3333, 0.0694], ["C", 0.5, 0.6667, 0.0694], ["C", 0.5, 0.1667, 0.0694], ["C", 0.6667, 0.5, 0.0694], ["C", 0.8333, 0.8333, 0.0694], ["C", 0.6667, 1.0, 0.0694], ["C", 0.8333, 0.3333, 0.0694], ["C", 0.0, 0.6667, 0.0694], ["C", 0.0, 0.1667, 0.0694], ["Si", 0.1667, 0.5, 0.1112], ["Si", 0.3333, 0.8333, 0.1112], ["Si", 0.1667, 1.0, 0.1112], ["Si", 0.3333, 0.3333, 0.1112], ["Si", 0.5, 0.6667, 0.1112], ["Si", 0.5, 0.1667, 0.1112], ["Si", 0.6667, 0.5, 0.1112], ["Si", 0.8333, 0.8333, 0.1112], ["Si", 0.6667, 1.0, 0.1112], ["Si", 0.8333, 0.3333, 0.1112], ["Si", 0.0, 0.6667, 0.1112], ["Si", 0.0, 0.1667, 0.1112], ["C", 0.1667, 0.6667, 0.1251], ["C", 0.3333, 0.0, 0.1251], ["C", 0.1667, 0.1667, 0.1251], ["C", 0.3333, 0.5, 0.1251], ["C", 0.5, 0.8333, 0.1251], ["C", 0.5, 0.3333, 0.1251], ["C", 0.6667, 0.6667, 0.1251], ["C", 0.8333, 0.0, 0.1251], ["C", 0.6667, 0.1667, 0.1251], ["C", 0.8333, 0.5, 0.1251], ["C", 0.0, 0.8333, 0.1251], ["C", 0.0, 0.3333, 0.1251], ["Si", 0.1667, 0.6667, 0.1668], ["Si", 0.3333, 0.0, 0.1668], ["Si", 0.1667, 0.1667, 0.1668], ["Si", 0.3333, 0.5, 0.1668], ["Si", 0.5, 0.8333, 0.1668], ["Si", 0.5, 0.3333, 0.1668], ["Si", 0.6667, 0.6667, 0.1668], ["Si", 0.8333, 0.0, 0.1668], ["Si", 0.6667, 0.1667, 0.1668], ["Si", 0.8333, 0.5, 0.1668], ["Si", 0.0, 0.8333, 0.1668], ["Si", 0.0, 0.3333, 0.1668], ["C", 1.0, 0.5, 0.1806], ["C", 0.1667, 0.8333, 0.1806], ["C", 0.0, 0.0, 0.1806], ["C", 0.1667, 0.3333, 0.1806], ["C", 0.3333, 0.6667, 0.1806], ["C", 0.3333, 0.1667, 0.1806], ["C", 0.5, 0.5, 0.1806], ["C", 0.6667, 0.8333, 0.1806], ["C", 0.5, 1.0, 0.1806], ["C", 0.6667, 0.3333, 0.1806], ["C", 0.8333, 0.6667, 0.1806], ["C", 0.8333, 0.1667, 0.1806], ["Si", 1.0, 0.5, 0.2224], ["Si", 0.1667, 0.8333, 0.2224], ["Si", 0.0, 0.0, 0.2224], ["Si", 0.1667, 0.3333, 0.2224], ["Si", 0.3333, 0.6667, 0.2224], ["Si", 0.3333, 0.1667, 0.2224], ["Si", 0.5, 0.5, 0.2224], ["Si", 0.6667, 0.8333, 0.2224], ["Si", 0.5, 1.0, 0.2224], ["Si", 0.6667, 0.3333, 0.2224], ["Si", 0.8333, 0.6667, 0.2224], ["Si", 0.8333, 0.1667, 0.2224], ["C", 0.1667, 0.6667, 0.2364], ["C", 0.3333, 0.0, 0.2364], ["C", 0.1667, 0.1667, 0.2364], ["C", 0.3333, 0.5, 0.2364], ["C", 0.5, 0.8333, 0.2364], ["C", 0.5, 0.3333, 0.2364], ["C", 0.6667, 0.6667, 0.2364], ["C", 0.8333, 0.0, 0.2364], ["C", 0.6667, 0.1667, 0.2364], ["C", 0.8333, 0.5, 0.2364], ["C", 0.0, 0.8333, 0.2364], ["C", 0.0, 0.3333, 0.2364], ["H", 0.1667, 0.6667, 0.26], ["H", 0.3333, 0.0, 0.26], ["H", 0.1667, 0.1667, 0.26], ["H", 0.3333, 0.5, 0.26], ["H", 0.5, 0.8333, 0.26], ["H", 0.5, 0.3333, 0.26], ["H", 0.6667, 0.6667, 0.26], ["H", 0.8333, 0.0, 0.26], ["H", 0.6667, 0.1667, 0.26], ["H", 0.8333, 0.5, 0.26], ["H", 0.0, 0.8333, 0.26], ["H", 0.0, 0.3333, 0.26], ["O", 0.4261, 0.0228, 0.8358], ["Y", 0.2767, 0.8345, 0.869], ["O", 0.2558, 0.6085, 0.7467], ["Sc", 0.4995, 0.1294, 0.9308], ["O", 0.9102, 0.8385, 0.6926], ["O", 0.5076, 0.5118, 0.9646], ["O", 0.6357, 0.4607, 0.7044], ["Y", 0.786, 0.5274, 0.7447], ["O", 0.9441, 0.4119, 0.8153], ["O", 0.2432, 0.7741, 0.7964], ["Y", 0.6833, 0.2935, 0.6867], ["O", 0.9173, 0.978, 0.9008], ["O", 0.2303, 0.0118, 0.7534], ["O", 0.3396, 0.6733, 0.9641], ["O", 0.075, 0.6244, 0.8584], ["O", 0.2514, 0.8074, 0.6944], ["O", 0.1193, 0.8802, 0.8447], ["Y", 0.4135, 0.1974, 0.8631], ["O", 0.5085, 0.5043, 0.6418], ["Y", 0.3142, 0.0344, 0.6749], ["Sc", 0.9858, 0.3488, 0.6661], ["Y", 0.6785, 0.2972, 0.8022], ["O", 0.835, 0.6659, 0.6419], ["O", 0.2474, 0.4953, 0.8355], ["O", 0.3281, 0.1877, 0.6416], ["Y", 0.491, 0.6528, 0.7439], ["O", 0.8373, 0.6134, 0.907], ["Y", 0.1523, 0.5204, 0.7927], ["Y", 0.271, 0.8285, 0.7444], ["O", 0.5956, 0.6988, 0.9058], ["Y", 0.4473, 0.8023, 0.6752], ["Y", 0.9642, 0.1592, 0.9313], ["O", 0.8513, 0.1631, 0.641], ["O", 0.9878, 0.3716, 0.7545], ["O", 0.6627, 0.2879, 0.8527], ["Y", 0.9705, 0.9657, 0.8545], ["Sc", 0.0682, 0.5095, 0.724], ["O", 0.4576, 0.6045, 0.6946], ["O", 0.9663, 0.3716, 0.9102], ["O", 0.6746, 0.8338, 0.9635], ["O", 0.5013, 0.6607, 0.7946], ["O", 0.6722, 0.8365, 0.6439], ["Y", 0.2383, 0.0037, 0.805], ["O", 0.3488, 0.0315, 0.898], ["O", 0.2204, 0.1633, 0.8359], ["O", 0.6499, 0.3078, 0.9634], ["Y", 0.0121, 0.6968, 0.6744], ["O", 0.0085, 0.5151, 0.6405], ["O", 0.4438, 0.2336, 0.793], ["Y", 0.6618, 0.0738, 0.863], ["Y", 0.1373, 0.2731, 0.7402], ["O", 0.1345, 0.3902, 0.6983], ["Y", 0.9727, 0.8841, 0.7443], ["O", 0.4844, 0.9862, 0.9635], ["O", 0.2665, 0.197, 0.7036], ["O", 0.7347, 0.707, 0.7502], ["Y", 0.8059, 0.7788, 0.9296], ["Y", 0.0385, 0.405, 0.8609], ["Y", 0.6691, 0.647, 0.6766], ["O", 0.6234, 0.0543, 0.9097], ["Y", 0.4322, 0.2312, 0.7418], ["O", 0.1582, 0.8564, 0.6413], ["Y", 0.5156, 0.8307, 0.9319], ["O", 0.0202, 0.6839, 0.7336], ["O", 0.3828, 0.4067, 0.7531], ["O", 0.9846, 0.9947, 0.9616], ["O", 0.346, 0.1699, 0.9615], ["Y", 0.7383, 0.7199, 0.8011], ["Y", 0.9125, 0.1598, 0.8015], ["O", 0.491, 0.1026, 0.7065], ["O", 0.3194, 0.7051, 0.9029], ["O", 0.4945, 0.4508, 0.8505], ["O", 0.4949, 0.8804, 0.7542], ["Y", 0.4877, 0.8654, 0.8047], ["O", 0.8387, 0.6491, 0.9645], ["O", 0.1439, 0.3008, 0.7885], ["O", 0.2631, 0.4127, 0.902], ["O", 0.9273, 0.0679, 0.7492], ["O", 0.8306, 0.7011, 0.8442], ["O", 0.8328, 0.1715, 0.964], ["O", 0.9934, 0.8233, 0.7905], ["Y", 0.1806, 0.5222, 0.9318], ["O", 0.6481, 0.8897, 0.7044], ["O", 0.8234, 0.1887, 0.6971], ["O", 0.7673, 0.5256, 0.7931], ["Y", 0.6955, 0.0801, 0.7396], ["O", 0.8972, 0.167, 0.852], ["Y", 0.3572, 0.382, 0.8084], ["Y", 0.8296, 0.0008, 0.6781], ["Y", 0.3225, 0.3834, 0.6736], ["O", 0.6861, 0.0938, 0.793], ["O", 0.0187, 0.5177, 0.9649], ["Y", 0.3873, 0.3592, 0.9335], ["O", 0.148, 0.3285, 0.6411], ["O", 0.1677, 0.3325, 0.9613], ["O", 0.4796, 0.9909, 0.6441], ["O", 0.3287, 0.6537, 0.6414], ["O", 0.5021, 0.8335, 0.853], ["O", 0.6691, 0.3295, 0.6417], ["O", 0.6692, 0.2854, 0.749], ["Sc", 0.9934, 0.6844, 0.824], ["Y", 0.4243, 0.6047, 0.8714], ["O", 0.5418, 0.3221, 0.9069], ["Y", 0.832, 0.4566, 0.9364], ["Y", 0.7036, 0.5051, 0.8704], ["O", 0.9147, 0.4721, 0.6928], ["O", 0.8275, 0.9398, 0.8166]]}, "definitions": "The barrier for holes is the channel's valence edge less the insulator's, and that for electrons is the insulator's conduction edge less the channel's. By our own rule, the glass's valence edge passes over one filled level for every 20 anions, which in oxides usually puts it 0.2 to 0.7 eV under the highest, and with nitrogen can put it further. Its conduction edge passes over up to as many empty levels that are spread over fewer than ten atoms.", "run_times": ["r²SCAN and HSE06 on the channel's crystal (8 atoms): 8 s on 16 vCPUs (Intel Xeon).", "melt, quench and vibrations of the glass with PET-MAD, 6 runs (100 atoms): 819 to 1,998 s each on 4 vCPUs (AMD EPYC, Intel Xeon).", "r²SCAN relaxation of the glass in the DFT code, 6 runs (100 atoms): 170 to 833 s each on 16 vCPUs (AMD EPYC, Intel Xeon).", "levels of the glass in the DFT code, once with HSE06 and twice with dielectric-dependent PBE0, 6 runs (100 atoms): 193 to 390 s each on 16 vCPUs (AMD EPYC).", "melt and quench of the insulator on the channel with PET-MAD, 10 runs (275 atoms): 743 to 4,496 s each on 16 vCPUs (AMD EPYC, Intel Xeon).", "r²SCAN relaxation of the stack in the DFT code, 10 runs (371 atoms): 189 to 1,110 s each on 16 vCPUs (AMD EPYC, Intel Xeon)."]}